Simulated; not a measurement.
{"formula": "MnSn2Cl6", "space_group": "P4_2/mnm", "property": "magnetic ground state among collinear orders", "method": {"name": "r²SCAN+U+rVV10 (U = 1.7 eV on Mn)", "program": "dft", "known_error": "On oxides and halides with a U in our tests, it told rightly whether a magnet has a net moment or is an antiferromagnet in 158 of 184, missed measured ordered moments by 0.3 μB on average, and gave an order to 10 of 11 that really have none. Its competing phases and elements may have used any of our builds. Put on one zero, their energies agreed within 0.13 meV per atom in nine of ten, but about one magnetic run in fifty ended in another state."}, "notes": ["The moments are spins alone, and a site's is that within a sphere whose radius is about 0.4 of its atom's shortest bond.", "The values with spin–orbit coupling rest on a further run, with no atom moved and the spins started along c. All the others leave it out.", "In our tests on five chlorides and bromides, the gap in r²SCAN with a U was up to 1.5 eV too narrow."], "caution": "Some of these results are doubtful; see the notes after them.", "values": {"magnetic_order": "antiferromagnetic", "kind_of_order_is_decided_in_this_method": true, "net_moment_μB_per_formula_unit": 0.0, "site_moments_μB": {"Mn": [4.49, -4.49]}, "with_spin_orbit": {"sizes_of_spin_moments_μB": {"Mn": 4.49}}, "without_it_on_the_same_k_points": {"sizes_of_spin_moments_μB": {"Mn": 4.49}}, "list_of_orders": [{"order": "the ground state's order (spins opposed in half of the Mn–Mn pairs at 6.42 Å and half at 7.64 Å)", "energy_meV_per_magnetic_atom": -2.4}, {"order": "spins opposed in all of the Mn–Mn pairs at 6.42 Å and half at 7.64 Å", "energy_meV_per_magnetic_atom": -1.9}, {"order": "spins opposed in none of the Mn–Mn pairs at 6.42 Å and all at 7.64 Å", "energy_meV_per_magnetic_atom": -1.4}, {"order": "spins opposed in none of the Mn–Mn pairs at 6.42 Å and half at 7.64 Å", "energy_meV_per_magnetic_atom": -0.7}, {"order": "parallel spins", "energy_meV_per_magnetic_atom": 0}]}, "structure": {"cell": {"a": 6.416, "c": 12.293}, "sites": [["Mn", "2a", 0, 0, 0], ["Sn", "4e", 0, 0, 0.3337], ["Cl", "4f", 0.2804, 0.2804, 0], ["Cl", "8j", 0.3105, 0.3105, 0.3473]], "relaxed_in": "r²SCAN+U+rVV10 (U = 1.7 eV on Mn)", "starting_structure": "a calculated one from the Alexandria database"}, "ground_state": {"method": "r²SCAN+U+rVV10", "program": "dft", "energy_above_hull_meV_per_atom": 69}, "notes_on_the_results": {"notes": ["By their coarse meshes of k-points, the list's energies can be several meV off.", "Spins are opposed in half of the Mn–Mn pairs at 6.42 Å and in half at 7.64 Å. The spins form (100) layers 3.2 Å apart, two up and two down. With its spins parallel, the net moment is 5.00 μB per formula unit, which counts the spin outside the spheres too.", "This is the lowest state found from five collinear starts. The list's distances and energies, per Mn, are from rougher runs with fewer k-points, on the structure relaxed from parallel spins. With the full k-points, and relaxed only where that promised a gain, this state lies 2.2 meV per Mn below parallel spins. Relaxing this order promised next to no gain, so its structure is the one to which the parallel start relaxed."]}}